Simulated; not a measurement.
{"formula": "Gd2Cu2O2SeS", "space_group": "P4mm", "property": "band gap", "method": {"name": "HSE06, without phonons or spin–orbit coupling", "program": "dft", "known_error": "In our tests on 80 compounds of Cu or Ag, HSE06 missed the measured gap by 0.35 eV on average, and was usually too narrow."}, "notes": ["HSE06 with spin–orbit coupling isn't set up here for magnets.", "The remaining notes are on the crystal's structure and ground state.", "r²SCAN can choose the wrong magnetic order, or give one to a crystal that really has none."], "caution": "The crystal's structure or ground state is in some doubt; see the notes after the results.", "structure": {"cell": {"a": 3.876, "c": 8.567}, "sites": [["Gd", "1a", 0, 0, 0], ["Gd", "1b", 0.5, 0.5, 0.2728], ["Cu", "2c", 0.5, 0, 0.6579], ["O", "2c", 0.5, 0, 0.1363], ["Se", "1a", 0, 0, 0.4673], ["S", "1b", 0.5, 0.5, 0.8157]], "relaxed_in": "r²SCAN", "starting_structure": "a calculated one from the Open Quantum Materials Database"}, "values": {"band_gap_eV": 2.53, "gap_type": "direct", "valence_top_at": "Γ", "conduction_bottom_at": "Γ", "least_direct_gap_eV": 2.53, "band_gap_with_spin_orbit_eV": null}, "ground_state": {"method": "r²SCAN", "program": "dft", "energy_above_hull_meV_per_atom": 22, "band_gap_eV": 1.82, "magnetic_order": "ferrimagnetic", "kind_of_order_is_decided_in_this_method": false}, "notes_on_the_results": {"notes": ["Both edges belong to the spin of the positive moments.", "The remaining notes are on the crystal's structure and ground state.", "The magnetic order is undecided, since the lowest states are too close to rank with confidence. Its opposed Gd moments are equal, as in an antiferromagnet, and it counts as ferrimagnetic only because no symmetry relates their sites."]}, "run_times": {"this_property": ["HSE06 single point with band energies (8 atoms, 64 k-points, bands at 2 k-points, spin-polarised): 26 s on 16 vCPUs (AMD EPYC)."]}}